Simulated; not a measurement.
{"series": "One layer on H-MoSeTe (Se–Mo–Te from the bottom), parallel, on a common lattice", "what_changes": "the upper layer", "about": "These values are gathered from the members' own records, and the series may have further members that aren't given here. A pair of members is compared in the methods that have both. The methods disagree on it if two put it in opposite orders, each by more than any stated margin, and it's otherwise too close to tell if one is within that margin. Signs are counted likewise. A percentage is null where the mean size is within the margin. Agreement between methods doesn't show that they're right.", "quantities": [{"quantity": "the size of the change in the potential's step between the two hollow stackings, in mV", "methods_and_checks": ["Plane-wave PAW DFT in VASP, for free-standing layers with static nuclei, each in its method's own structure. Any values in HSE06 or the RPA are instead single points on the r²SCAN+rVV10 structures. Each layer's type of structure is assumed, and it may never have been made in that form. r²SCAN+rVV10's steps are 10% off measured ones in bilayers and 20% in thicker stacks, for BN and dichalcogenides. It puts MoS₂'s above those of WS₂, MoSe₂ and WSe₂, where the one study of all four puts it lowest. Barriers, binding energies and gaps weren't checked against measurements, and the one wall's width that was is 51% too large. "], "members": [{"member": "H-MoSeTe (Se–Mo–Te from the bottom)", "r²SCAN+rVV10": 102.1, "LDA": 141.7, "HSE06-D3(BJ)": 98.9}, {"member": "H-MoSeTe (Te–Mo–Se from the bottom)", "r²SCAN+rVV10": 59.4, "LDA": 75.7, "HSE06-D3(BJ)": 58.9}], "agreement": {"margin": 1.0, "all methods": {"on_each_member's_sign": {"agree": 2, "disagree": 0}, "on_each_pair's_order": {"agree": 1, "disagree": 0}}, "LDA against r²SCAN+rVV10": {"on_each_member's_sign": {"agree": 2, "disagree": 0}, "on_each_pair's_order": {"agree": 1, "disagree": 0}, "mean_difference": 27.9, "mean_absolute_difference_as_percent_of_the_mean_size": 34.6, "mean_absolute_difference_in_changes_between_members_as_percent_of_their_mean_size": 54.6}, "HSE06-D3(BJ) against r²SCAN+rVV10": {"on_each_member's_sign": {"agree": 2, "disagree": 0}, "on_each_pair's_order": {"agree": 1, "disagree": 0}, "mean_difference": -1.85, "mean_absolute_difference_as_percent_of_the_mean_size": 2.3, "mean_absolute_difference_in_changes_between_members_as_percent_of_their_mean_size": 6.3}}}, {"quantity": "the barrier to sliding out of the lower hollow, in meV per cell"}, {"quantity": "the binding energy, in meV/Å²"}, {"quantity": "the spacing in the lower hollow, in Å", "methods_and_checks": ["Plane-wave PAW DFT in VASP, for free-standing layers with static nuclei, each in its method's own structure. Any values in HSE06 or the RPA are instead single points on the r²SCAN+rVV10 structures. Each layer's type of structure is assumed, and it may never have been made in that form. r²SCAN+rVV10's steps are 10% off measured ones in bilayers and 20% in thicker stacks, for BN and dichalcogenides. It puts MoS₂'s above those of WS₂, MoSe₂ and WSe₂, where the one study of all four puts it lowest. Barriers, binding energies and gaps weren't checked against measurements, and the one wall's width that was is 51% too large. "], "members": [{"member": "H-MoSeTe (Se–Mo–Te from the bottom)", "r²SCAN+rVV10": 3.376, "LDA": 3.13}, {"member": "H-MoSeTe (Te–Mo–Se from the bottom)", "r²SCAN+rVV10": 3.679, "LDA": 3.455}], "agreement": {"margin": 0.005, "all methods": {"on_each_member's_sign": {"agree": 2, "disagree": 0}, "on_each_pair's_order": {"agree": 1, "disagree": 0}}, "LDA against r²SCAN+rVV10": {"on_each_member's_sign": {"agree": 2, "disagree": 0}, "on_each_pair's_order": {"agree": 1, "disagree": 0}, "mean_difference": -0.235, "mean_absolute_difference_as_percent_of_the_mean_size": 6.7, "mean_absolute_difference_in_changes_between_members_as_percent_of_their_mean_size": 7.3}}}, {"quantity": "the gap in the hollow that is lower in r²SCAN+rVV10, in eV", "methods_and_checks": ["Plane-wave PAW DFT in VASP, for free-standing layers with static nuclei, each in its method's own structure. Any values in HSE06 or the RPA are instead single points on the r²SCAN+rVV10 structures. Each layer's type of structure is assumed, and it may never have been made in that form. r²SCAN+rVV10's steps are 10% off measured ones in bilayers and 20% in thicker stacks, for BN and dichalcogenides. It puts MoS₂'s above those of WS₂, MoSe₂ and WSe₂, where the one study of all four puts it lowest. Barriers, binding energies and gaps weren't checked against measurements, and the one wall's width that was is 51% too large. "], "members": [{"member": "H-MoSeTe (Se–Mo–Te from the bottom)", "r²SCAN+rVV10": 0.791, "LDA": 0.811, "HSE06": 1.083}, {"member": "H-MoSeTe (Te–Mo–Se from the bottom)", "r²SCAN+rVV10": 1.329, "LDA": 1.175, "HSE06": 1.65}], "agreement": {"margin": 0.02, "all methods": {"on_each_member's_sign": {"agree": 2, "disagree": 0}, "on_each_pair's_order": {"agree": 1, "disagree": 0}}, "LDA against r²SCAN+rVV10": {"on_each_member's_sign": {"agree": 2, "disagree": 0}, "on_each_pair's_order": {"agree": 1, "disagree": 0}, "mean_difference": -0.067, "mean_absolute_difference_as_percent_of_the_mean_size": 8.2, "mean_absolute_difference_in_changes_between_members_as_percent_of_their_mean_size": 32.3}, "HSE06 against r²SCAN+rVV10": {"on_each_member's_sign": {"agree": 2, "disagree": 0}, "on_each_pair's_order": {"agree": 1, "disagree": 0}, "mean_difference": 0.306, "mean_absolute_difference_as_percent_of_the_mean_size": 28.9, "mean_absolute_difference_in_changes_between_members_as_percent_of_their_mean_size": 5.4}}}]}